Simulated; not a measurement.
{"formula": "Mn2Pd6Ag", "space_group": "C2/m", "property": "magnetic ground state among collinear orders", "method": {"name": "r²SCAN", "program": "dft", "known_error": "On metals of V to Ni other than oxides and halides in our tests, it told rightly whether a magnet has a net moment or is an antiferromagnet in 82 of 96, made strong magnets' net moments 14% too large on average, and gave moments to 13 of 22 that have no magnetic order. Its competing phases and elements may have used any of our builds. Put on one zero, their energies agreed within 0.13 meV per atom in nine of ten, but about one magnetic run in fifty ended in another state."}, "notes": ["The moments are spins alone, and a site's is that within a sphere whose radius is about 0.4 of its atom's shortest bond.", "A label such as Pd1 counts that element's sites, in the structure's order.", "Plain r²SCAN's moments in the antiferromagnetic metals that we tested were about right where the measured ones are large, but 1 to 2 μB too high where those are about 2 μB or less. Plain r²SCAN also gives moments, small or large, to many metals that have no magnetic order."], "caution": "Some of these results are doubtful; see the notes after them.", "values": {"magnetic_order": "antiferromagnetic", "kind_of_order_is_decided_in_this_method": true, "net_moment_μB_per_formula_unit": 0.0, "site_moments_μB": {"Mn": [4.21, -4.21], "Pd1": [0.07, -0.07], "Pd3": [0.05, -0.05]}, "list_of_orders": [{"order": "the ground state's order (spins opposed in none of the Mn–Mn pairs at 4.00 Å, all at 4.12 Å, all at 4.73 Å, none at 4.76 Å and all at 4.79 Å)", "energy_meV_per_magnetic_atom": -45}, {"order": "spins opposed in none of the Mn–Mn pairs at 4.00 Å, none at 4.12 Å, all at 4.73 Å, all at 4.76 Å and all at 4.79 Å", "energy_meV_per_magnetic_atom": -45}, {"order": "spins opposed in none of the Mn–Mn pairs at 4.00 Å, none at 4.12 Å, none at 4.73 Å, all at 4.76 Å and all at 4.79 Å", "energy_meV_per_magnetic_atom": -38}, {"order": "spins opposed in none of the Mn–Mn pairs at 4.00 Å, all at 4.12 Å, all at 4.73 Å, all at 4.76 Å and none at 4.79 Å", "energy_meV_per_magnetic_atom": -37}, {"order": "spins opposed in all of the Mn–Mn pairs at 4.00 Å, none at 4.12 Å, half at 4.73 Å, half at 4.76 Å and half at 4.79 Å", "energy_meV_per_magnetic_atom": -36}, {"order": "parallel spins", "energy_meV_per_magnetic_atom": 0}]}, "structure": {"cell": {"a": 8.607, "b": 4.005, "c": 8.245, "beta": 106.3}, "sites": [["Mn", "4i", 0.3246, 0, 0.7697], ["Pd", "4i", 0.0036, 0, 0.334], ["Pd", "4i", 0.3342, 0, 0.4449], ["Pd", "4i", 0.3363, 0, 0.1104], ["Ag", "2a", 0, 0, 0]], "relaxed_in": "r²SCAN", "starting_structure": "a calculated one from the Alexandria database"}, "ground_state": {"method": "r²SCAN", "program": "dft", "energy_above_hull_meV_per_atom": 26}, "notes_on_the_results": {"notes": ["By their coarse meshes of k-points, the list's energies can be several meV off.", "Spins are parallel out to 4.01 Å, and opposed in all of the Mn–Mn pairs at 4.13 Å and in all at 4.72 Å. The spins form alternating (001) layers, 3.6 to 4.3 Å apart.", "This is the lowest state found from 12 collinear starts. The list's distances and energies, per Mn, are from rougher runs with fewer k-points, on the structure relaxed from parallel spins. With the two compared states relaxed and with the full k-points, this state lies 48 meV per Mn below parallel spins. The list leaves out further states, from −32 up."]}}